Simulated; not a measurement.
{"formula": "CrGeOS", "space_group": "Amm2", "property": "magnetocrystalline anisotropy and orbital moments", "method": {"name": "r²SCAN with spin–orbit coupling, in the projected form, by second variation, summed by tetrahedra", "program": "dft", "known_error": "On 20 ferromagnetic metals in our tests, given their measured structures and orders, it had the measured easy direction for 16 and the anisotropy constant within a factor of two for 10, but another order can reverse its sign. r²SCAN has no unique form for spins that can tilt. On 60 random magnets with small cells, in the DFT code but with smearing, older PAW data and coarser k-meshes, the spin–orbit part in its multicollinear form, which we trust less, differed from the projected form's by a median of 21%, and had the other sign for 6. In the projected form, second variation came within 10% of self-consistent runs for 56 of the 58 of those that had both."}, "notes": ["The anisotropy is for 0 K, and includes the dipolar energy. We haven't tested the orbital moments against measurements.", "The remaining notes are on the crystal's structure and ground state.", "Without a U, r²SCAN+rVV10 can turn an insulating sulfide or selenide with moments into a metal, as r²SCAN did GaV₄S₈ in our tests, though most such metals had no gap in HSE06 either.", "r²SCAN+rVV10 can give a metal moments that are too large, or that the real one lacks, and can choose the wrong order."], "caution": "Some of these results are doubtful; see the notes after them.", "structure": {"cell": {"a": 2.843, "b": 3.004, "c": 15.08}, "sites": [["Cr", "2a", 0, 0, 0], ["Ge", "2b", 0.5, 0, 0.2107], ["O", "2b", 0.5, 0, 0.089], ["S", "2b", 0.5, 0, 0.4207]], "relaxed_in": "r²SCAN+rVV10", "starting_structure": "a calculated one from the Alexandria database"}, "values": {"anisotropy_constant_MJ_per_m3": 0.013, "anisotropy_energy_meV_per_magnetic_atom": 0.0052, "easy_axis": "[0 1 0.23]", "hard_axis": "a", "direction_is_clear_of_the_k_point_error": true, "orbital_moments_μB": {"spins along [0 1 0.23]": {"Cr": -0.022}, "spins along [0 1 −0.17]": {"Cr": -0.022}}}, "ground_state": {"method": "r²SCAN+rVV10", "program": "dft", "energy_above_hull_meV_per_atom": 458, "magnetic_order": "antiferromagnetic"}, "notes_on_the_results": {"notes": ["In the calculated order, spins are opposed in all of the Cr–Cr pairs at 2.84 Å and in all at 3.00 Å. The real crystal's pattern can be another.", "Spin–orbit coupling is added to the collinear state by second variation. In r²SCAN the spin moments within atomic spheres are Cr ±2.23 μB.", "The easiest direction is [0 1 0.23]. Spins along [0 1 −0.17] cost 0.0052 meV per magnetic atom more, and along a, the hardest, 0.3183. The barrier between the first two is K = 0.013 MJ/m³, to within about 0.005 from the k-points and how they are summed. The order has less symmetry than the crystal, and this is for the domain whose spins are reversed by the shortest step along [011] and kept by that along [0 1 −1].", "In meV per magnetic atom, the energy along [0 1 −0.17] less that along [0 1 0.23] is made of +0.0000 from spin–orbit coupling in second variation with smearing, +0.0012 from removing the smearing and +0.0040 from the dipolar fields between the atoms (without a sample's shape). Half the change in each element's spin–orbit energy is Cr −0.0013, Ge +0.0024, O −0.0001, S −0.0009. That splits what two elements cause together equally between them, and would add up to the first part if second order were exact. The shares leave out what removing the smearing adds, so they are at best a rough guide to which element causes the anisotropy.", "Orbital moments are means over a site's atoms, projected on orthogonalised (Löwdin) atomic orbitals, in second variation, and positive where parallel to the atom's spin.", "The elements' parts nearly cancel, so second variation may be far off a self-consistent result.", "The dipolar part is summed over the spin density of the run without spin–orbit coupling. It leaves out each atom's field on itself, taking an atom to be all the points that lie nearest to it. With touching spheres as the atoms, it would be +0.0033 meV per magnetic atom, in place of +0.0040.", "In its projected form, r²SCAN sees the spin density only along the direction that is being tested, so a tilt of the spins away from that direction has no exchange field.", "The finest k-mesh has 2,592 points. The directions' energies are summed on it by tetrahedra, which have no smearing but converge more slowly with the k-mesh. The density, the spin and orbital moments and the elements' shares have a Gaussian smearing of 0.1 eV. The PAW data and the cutoff, of 594 eV, are the defaults of the DFT code.", "The remaining notes are on the crystal's structure and ground state.", "Another structure of this formula, one from Alexandria in space group Cm, lies 71 meV per atom below the crystal.", "In its magnetic order, a distortion strains the crystal by up to 0.6% and shifts atoms by up to 0.03 Å, which is averaged out in the structure that is given."]}, "run_times": {"this_property": ["r²SCAN single point (8 atoms, 324 k-points, spin-polarised): 28 s on 4 vCPUs (Intel Xeon).", "NumPy and SciPy, dipolar sum over the spin density: 3 s on 4 vCPUs (Intel Xeon).", "r²SCAN single point with force-theorem magnetic anisotropy, continued from the converged state (8 atoms, 324 k-points, 2,592-point k-mesh for the non-self-consistent bands, spin-polarised): 9.2 min on 4 vCPUs (Intel Xeon).", "Together these used 39 vCPU-minutes."]}}